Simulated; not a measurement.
{"formula": "Ba2AgUO6", "space_group": "C2/m", "property": "magnetic ground state among collinear orders", "method": {"name": "r²SCAN", "program": "dft", "known_error": "On insulators without a U in our tests, it told rightly whether a magnet has a net moment or is an antiferromagnet in 124 of 135, missed measured ordered moments by 0.4 μB on average, and gave an order to 9 of 22 that really have none. Its competing phases and elements may have used any of our builds. Put on one zero, their energies agreed within 0.13 meV per atom in nine of ten, but about one magnetic run in fifty ended in another state."}, "notes": ["The moments are spins alone, and a site's is that within a sphere whose radius is about 0.4 of its atom's shortest bond.", "A label such as O2 counts that element's sites, in the structure's order.", "The values with spin–orbit coupling rest on a further run, with no atom moved and the spins started along c. All the others leave it out."], "caution": "Some of these results are doubtful; see the notes after them.", "values": {"magnetic_order": "antiferromagnetic", "kind_of_order_is_decided_in_this_method": true, "net_moment_μB_per_formula_unit": 0.0, "site_moments_μB": {"Ag": [0.39, -0.39], "O2": [0.1, -0.1]}, "with_spin_orbit": {"sizes_of_spin_moments_μB": {"Ag": 0.38}}, "without_it_on_the_same_k_points": {"sizes_of_spin_moments_μB": {"Ag": 0.39}}, "list_of_orders": [{"order": "the ground state's order (spins opposed in all of the Ag–Ag pairs at 5.90 Å, none at 6.01 Å and half at 6.19 Å)", "energy_meV_per_magnetic_atom": -20}, {"order": "spins opposed in all of the Ag–Ag pairs at 5.90 Å, all at 6.01 Å and half at 6.19 Å", "energy_meV_per_magnetic_atom": -12.7}, {"order": "spins opposed in none of the Ag–Ag pairs at 5.90 Å, all at 6.01 Å and none at 6.19 Å", "energy_meV_per_magnetic_atom": -7.6}, {"order": "spins opposed in none of the Ag–Ag pairs at 5.90 Å, all at 6.01 Å and all at 6.19 Å", "energy_meV_per_magnetic_atom": -7.2}, {"order": "parallel spins", "energy_meV_per_magnetic_atom": 0}]}, "structure": {"cell": {"a": 10.867, "b": 5.898, "c": 6.018, "beta": 122.76}, "sites": [["Ag", "2a", 0, 0, 0], ["Ba", "4i", 0.2538, 0, 0.7692], ["U", "2d", 0, 0.5, 0.5], ["O", "4i", 0.2859, 0, 0.3609], ["O", "8j", 0.0425, 0.2536, 0.7879]], "relaxed_in": "r²SCAN", "starting_structure": "a calculated one from the Alexandria database"}, "ground_state": {"method": "r²SCAN", "program": "dft", "energy_above_hull_meV_per_atom": 29}, "notes_on_the_results": {"notes": ["By their coarse meshes of k-points, the list's energies can be several meV off.", "Spins are opposed in all of the Ag–Ag pairs at 5.90 Å and in none at 6.02 Å. The spins form alternating (110) layers, 5.0 Å apart.", "This is the lowest state found from seven collinear starts. The list's distances and energies, per Ag, are from rougher runs with fewer k-points, on the structure relaxed from parallel spins. With the two compared states relaxed and with the full k-points, this state lies 21 meV per Ag below parallel spins. The list leaves out further states, from +0.4 up. In the list, the state at 0 is a metal.", "Without a U, the gap in r²SCAN of a compound with moments on an open d shell can be several times too narrow."]}}